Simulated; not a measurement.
{"formula": "Fr2AgCmF6", "space_group": "Fm-3m", "property": "refractive index and optical absorption", "method": {"name": "r²SCAN by independent particles, moved to HSE06's gap, without excitons, local fields, phonons or spin–orbit coupling", "program": "dft", "known_error": "We have no test on magnets, and in our tests on 54 other crystals with direct gaps over 1.2 eV, it missed the refractive index measured below the gap by 3% on average."}, "notes": ["In a magnet one shift for all transitions is crude, and those within an ion's own shell, which colour many such crystals, are missing. If p, d or f levels of Cm form a band edge, spin–orbit coupling mixes them, which can brighten a weak or forbidden transition, though not one that parity forbids. r²SCAN misplaces the f levels of Cm, so the transitions from or to them are unreliable.", "Spin–orbit coupling, which is left out, narrows the band gap by an estimated 0.39 eV, and may move the onsets by as much.", "The onsets share the error of HSE06's gap. We have no test on such magnets, and in our tests on four magnetic dioxides of actinides HSE06 missed the measured gap by 0.3 eV on average.", "Coordinates of k are in the reciprocal axes of the conventional cell.", "The remaining notes are on the crystal's structure and ground state.", "Nearly all the compounds of Cm and Fr from which the hull is built are copies of like elements' compounds, so a missing competing phase is likelier than usual.", "The gap of a halide in r²SCAN is typically 25 to 35% too narrow, by our tests.", "With spin–orbit coupling a gap in r²SCAN is usually too narrow, so it needn't be nearer the real one than the gap without.", "r²SCAN can choose the wrong magnetic order, or give one to a crystal that really has none."], "caution": "The crystal's structure or ground state is in some doubt; see the notes after the results.", "values": {"refractive_index_at_long_wavelengths": 1.6, "electronic_permittivity": 2.57, "refractive_index_at_589_nm": 1.62, "abbe_number": 65, "onset_of_direct_absorption_at_1_per_μm_eV": 5.18, "onset_above_band_gap_eV": 0.82, "onset_of_direct_absorption_at_10_per_μm_eV": 6.54, "direct_absorption_at_589_nm_per_μm": 0, "efficiency_of_an_ideal_solar_cell_0.5_μm_thick_by_direct_absorption_percent": 0.0}, "structure": {"cell": {"a": 9.444}, "sites": [["Fr", "8c", 0.25, 0.25, 0.25], ["Ag", "4a", 0, 0, 0], ["Cm", "4b", 0.5, 0.5, 0.5], ["F", "24e", 0.2599, 0, 0]], "relaxed_in": "r²SCAN", "starting_structure": "a guess, made by putting other elements into another crystal's structure, with its cell estimated from like compounds, by learned potentials and a fit to DFT's volumes"}, "ground_state": {"method": "r²SCAN", "program": "dft", "energy_above_hull_meV_per_atom": 26, "magnetic_order": "ferromagnetic", "kind_of_order_is_decided_in_this_method": false}, "notes_on_the_results": {"notes": ["Every transition is moved up by 1.50 eV, which makes the least direct gap 4.90 eV, as in HSE06. The band gap in HSE06 is 4.36 eV, and without phonons nothing is absorbed between the two.", "The transition across r²SCAN's least direct gap, at a point near k = (0.11, 0, 0), is weak: its Kane energy 2|p|²/m is 0.17 eV, as a mean over polarisations. The first transition at that point whose mean Kane energy is 1 eV or more lies 3.01 eV higher.", "Up to 12 eV, the mean ε₂, smoothed by 0.1 eV, has peaks of 0.56 at 6.6 eV, 1.9 at 8.3 eV, 1.7 at 9.4 eV and 2.5 at 11.1 eV.", "The remaining notes are on the crystal's structure and ground state.", "The magnetic order is undecided, since the lowest states are too close to rank with confidence.", "The gap depends on the order: in r²SCAN and on the same k-points, another state, with opposed spins and no net moment, has a gap that is 0.07 eV wider."]}, "run_times": {"this_property": ["HSE06 single point with band energies (10 atoms, 3×3×3 k-mesh, bands at 3 k-points, spin-polarised): 3.4 min on 16 vCPUs (Intel Xeon).", "r²SCAN single point with independent-particle optics, 2 runs (10 atoms, 6×6×6 k-mesh, spin-polarised): 50 s (1 k-point for the optics, 32 empty bands) and 5.2 min (53 empty bands, k·p interpolation between the k-points) on 4 vCPUs (Intel Xeon).", "Together these used 79 vCPU-minutes."]}}